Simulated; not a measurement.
{"defect": "interstitial H", "place": "7.3 Å into the Ge from interface 1, the (001) interface of Ge under Si", "stack": "Ge on Si(001)", "series": ["interstitial H beside site 66 in a stack of Si₀.₇₅Ge₀.₂₅ on Si(001), and in stacks of the same bonding, by the alloy's share of Ge"], "model": "The clean cell has 240 atoms and is 12.2 × 12.2 Å in the plane. It repeats 17 Å of Ge and 16 Å of Si, with no vacuum. The cell is a coherent (001) superlattice of 17 Å of Ge and 16 Å of Si, with Si's r²SCAN lattice constant in the plane (a = 5.444 Å). The Ge is compressed by 4.1%. It was built from the ideal lattices, and r²SCAN relaxed its atoms and its period.", "method": "Plane-wave PAW DFT in our DFT code, with waves that fade out about a cutoff of 510 eV and end at 561, the one k-point (¼, ¼, ¼) and 0.01 eV of Gaussian smearing. The meta-GGA r²SCAN and the screened hybrid HSE06 each relaxed all the atoms, at a fixed lattice. The learned potential PET-MAD, which knows no charge, relaxed 64 starts near this site and proposed 16 forms. Rough neutral single points, and then the relaxed states' orbitals, suggested which charges could be stable with the Fermi level between about -0.2 and 1.1 eV on HSE06's scale below. No charge past ±4 was tried, nor past ±2 in a cell that differs from the clean one only by an O atom or an added H. r²SCAN relaxed the likeliest forms, and some that were built by rule, with the charge +1, 0 or −1. In each charge that it held, it also relaxed any new form among the lowest two that another learned potential found from those forms and 32 or more distortions. That search had two rounds, whose starts and forms are counted together, repeats included. The second had more and other distortions, and handed up to twice as many forms to r²SCAN. HSE06 relaxed the lowest of them and further starts, with the charge +1, 0 or −1. Each charge's lowest state was then solved again, in every functional, with a free spin and a search for lower electronic states. A charge counts only if it stays at the defect. Its periodic images are removed by this study's own solution of Komsa and Pasquarello's model, with a Gaussian charge and a fitted dipole between layers of calculated permittivity, lined up at the far atoms. As a check, HSE06 relaxed each state again in a cell of twice the area, without that search. A layer's band edges are calculated apart, in the same functional on a k-mesh, and lined up by the potential at its inner atoms. They are the bulk material's, and lack a thin layer's confinement, though a monolayer's are those of the lone sheet. A crystal's have r²SCAN's shift from spin–orbit coupling, which nothing else has, and a glass's lie in the tails of its bands. No energy has vibrations or temperature.", "known_errors": "Against 10 measured levels of dangling bonds at Si and SiC under SiO₂, HSE06 was 0.58 eV off on average (28% of the gap). That failed our check, as it did no better between like cases than predicting no change. On Si its +1/0 levels were on average 0.31 eV too low (28%), and its 0/−1 levels 0.13 eV too high (12%). On SiC those of a C adatom over a second-layer C, which may not be the measured centre, were 2.01 eV too high (62%). Against 46 measured levels of main-group defects in bulk crystals, placed in the middle of such stacks' channels, HSE06 gave a value for 43, and was 0.13 eV off on average (7% of the gap). That missed our marks, but beat predicting no change between like cases. Against 24 measured levels of transition metals placed likewise, HSE06 was 0.18 eV off on average (13% of the gap). That passed our check. Against 7 measured valence offsets of heterojunctions, HSE06 was 0.12 eV off on average (23% of their size). That missed our marks, but beat predicting no change between like cases. HSE06's isotropic hyperfine couplings were a median of 22% from 9 measured ones. That missed our marks, but beat predicting no change between like cases. This stack's HSE06 barrier for holes from Ge into Si, as a mean over its interfaces, is 0.19 eV (24%) over the median of 2 laboratories' measurements. A 4×4 k-mesh moved r²SCAN's formation energies of seven defects by up to 0.03 eV (about 1%) in a stack on Si that is 12 Å wide, and a Si vacancy's by 0.18 eV (about 5%) in one of 11 Å. The search for forms had one round unless the method says two, and it can miss a lower one, above all in a glass. After one round, a harder search put some charge over 0.1 eV lower in r²SCAN in 18 of 70 random defects, by 0.55 eV on average (19% of those formation energies) and up to 1.3. After two, a third round did so in 8 of 50 others, by 0.47 eV on average (23% of those formation energies) and up to 1.0. A state with fewer than two unpaired electrons had our DFT code's light search for lower electronic states, and its standard one lowered none of 180 such states. In 139 defects, VASP's r²SCAN levels on the same structures differed by 0.02 eV on average (0.8% of the first layer's HSE06 gap).", "notes": ["In a cell of twice the area, charge 0 didn't stay at the defect or gave no result, so it may be bound only by the small cell.", "In HSE06 the conduction band of Si reaches into the gap of Ge, to 0.16 eV, so a level or a Fermi level over that lies in that band.", "At a level outside the gap of Ge, one of the two charges would in time give its carrier to those bands. It stays at the defect here, since this thin cell's gap is wider or its own atoms hold it."], "conventions": "Edges, levels and orbitals count from each functional's own valence edge of Ge, where that layer comes nearest to the defect. A formation energy has the Fermi level there, and exchanges atoms with H₂ molecules. Atoms keep their numbers in the clean stack. The near atoms' places count from the defect's centre, with z across the layers. Each is at its periodic image nearest that, so a bond may cross the cell's edge. An IAO charge is an atom's charge in our DFT code's intrinsic atomic orbitals. A distortion includes any shift of whole layers against each other, which so small a cell can exaggerate.", "band_edges_eV": {"HSE06": {"Ge": {"valence": 0.0, "conduction": 0.45}, "Si": {"valence": -0.96, "conduction": 0.16}}, "HISS": {"Ge": {"valence": 0.0, "conduction": 0.66}, "Si": {"valence": -1.03, "conduction": 0.38}}, "TASK": {"Ge": {"valence": 0.0, "conduction": 0.56}, "Si": {"valence": -0.94, "conduction": 0.07}}, "r²SCAN": {"Ge": {"valence": 0.0, "conduction": 0.18}, "Si": {"valence": -0.9, "conduction": -0.15}}, "G₀W₀ from HSE06, in the bulk crystal, on HSE06's scale, with no like correction to the defect's levels": {"known_error": "G₀W₀'s edges aren't shown to be better than the hybrids'.", "Ge": {"valence": -0.54, "conduction": 0.08}, "Si": {"valence": -1.51, "conduction": -0.11}}}, "lowest held charges as the Fermi level rises through the gap of Ge": {"HSE06": ["+1", "−1"], "HISS": ["+1", "−1"], "TASK": ["−1"], "r²SCAN": ["−1"]}, "charge_transition_levels": [{"charges": "+1/0", "eV": {"HSE06": 0.25, "HISS": 0.45, "TASK": 0.19}, "against Ge": {"in the gap": ["HSE06", "HISS", "TASK"]}, "in_HSE06": {"both_charges_can_be_the_lowest": false, "from the edges of Ge, eV": {"over_valence": 0.25, "under_conduction": 0.2}, "from the edges of Si, eV": {"over_valence": 1.21, "under_conduction": -0.08}, "at the fixed atoms of charge 0": {"vertical_level_eV": 0.23, "relaxation_energy_eV": 0.02}}}, {"charges": "+1/−1", "eV": {"HSE06": 0.0, "HISS": 0.22, "TASK": -0.03, "r²SCAN": -0.17}, "against Ge": {"in the gap": ["HSE06", "HISS"], "under the valence edge": ["TASK", "r²SCAN"]}, "in_HSE06": {"both_charges_can_be_the_lowest": true, "mass_weighted_distortion_angstrom_root_u": 9.0, "note": "The two charges differ in their bonds, so the distortion and any relaxation energy include that rebonding, which may have a barrier.", "from the edges of Ge, eV": {"over_valence": 0.0, "under_conduction": 0.45}, "from the edges of Si, eV": {"over_valence": 0.96, "under_conduction": 0.16}, "eV in a cell of twice the area": 0.01}}, {"charges": "0/−1", "eV": {"HSE06": -0.25, "HISS": -0.01, "TASK": -0.25}, "against Ge": {"under the valence edge": ["HSE06", "HISS", "TASK"]}, "in_HSE06": {"both_charges_can_be_the_lowest": false, "note": "The two charges differ in their bonds, so the distortion and any relaxation energy include that rebonding, which may have a barrier.", "from the edges of Ge, eV": {"over_valence": -0.25, "under_conduction": 0.69}, "from the edges of Si, eV": {"over_valence": 0.71, "under_conduction": 0.41}}}], "U = E(q+1) + E(q−1) − 2E(q), in eV, by q": {"0": {"HSE06": -0.5, "HISS": -0.47, "TASK": -0.43}}, "charge_states": [{"charge": "+1", "formation_energy_eV": {"HSE06": 1.79, "HISS": 1.68, "r²SCAN": 1.92}, "in_HSE06": {"net_spin_moment_mu_B": 0, "atoms": [{"atom": "H241", "bonds_angstrom": {"Ge77": 1.636, "Ge66": 1.636}, "bond_angles_degrees": [179.9], "iao_charge": -0.1}, {"atom": "Ge66", "bonds_angstrom": {"H241": 1.636, "Ge54": 2.4, "Ge56": 2.4, "Ge73": 2.409}, "bond_angles_degrees": [96.7, 102.4, 102.5, 112.8, 118.7, 118.8], "iao_charge": 0.18, "iao_charge_in_the_clean_stack": 0.0}, {"atom": "Ge77", "bonds_angstrom": {"H241": 1.636, "Ge81": 2.4, "Ge87": 2.4, "Ge62": 2.409}, "bond_angles_degrees": [96.6, 102.5, 102.5, 112.7, 118.7, 118.8], "iao_charge": 0.18, "iao_charge_in_the_clean_stack": 0.0}], "new_bonds_angstrom": {"Ge66–H241": 1.64, "Ge77–H241": 1.64}, "broken_bonds_angstrom": {"Ge66–Ge77": 3.27}, "largest_move_of_a_host_atom_angstrom": {"within 5 Å": 0.43, "beyond": 0.07}, "included_correction_for_periodic_images_eV": 0.04, "near_atoms_angstrom": {"H241": [0.0, 0.0, 0.0], "Ge77": [-0.41, 1.24, 0.98], "Ge66": [0.41, -1.24, -0.98], "Ge62": [-0.94, 2.81, -0.77], "Ge73": [0.94, -2.81, 0.77], "Ge87": [1.58, 1.57, 2.27], "Ge81": [-2.21, 0.31, 2.27], "Ge56": [-1.58, -1.57, -2.27], "Ge54": [2.21, -0.31, -2.27], "Ge74": [3.36, 2.13, 0.73], "Ge61": [-3.36, -2.13, -0.72], "Ge64": [3.97, 0.29, -0.72], "Ge71": [-3.97, -0.29, 0.72], "Ge57": [0.93, 3.34, -2.2], "Ge86": [-0.93, -3.34, 2.2], "Ge52": [-2.76, 2.12, -2.2], "Ge83": [2.76, -2.12, 2.2]}}, "change of HSE06's formation energy in a cell of twice the area, eV": 0.0}, {"charge": "0", "formation_energy_eV": {"HSE06": 2.04, "HISS": 2.13}, "in_HSE06": {"net_spin_moment_mu_B": 1, "atoms": [{"atom": "H241", "bonds_angstrom": {"Ge77": 1.654, "Ge66": 1.654}, "bond_angles_degrees": [179.9], "iao_charge": -0.08}, {"atom": "Ge66", "bonds_angstrom": {"H241": 1.654, "Ge54": 2.385, "Ge56": 2.387, "Ge73": 2.407}, "bond_angles_degrees": [95.4, 102.8, 103.2, 113.7, 118.2, 118.5], "iao_charge": 0.09, "iao_charge_in_the_clean_stack": 0.0}, {"atom": "Ge77", "bonds_angstrom": {"H241": 1.654, "Ge81": 2.385, "Ge87": 2.388, "Ge62": 2.407}, "bond_angles_degrees": [95.3, 102.8, 103.3, 113.8, 118.2, 118.4], "iao_charge": 0.09, "iao_charge_in_the_clean_stack": 0.0}], "new_bonds_angstrom": {"Ge66–H241": 1.65, "Ge77–H241": 1.65}, "broken_bonds_angstrom": {"Ge66–Ge77": 3.31}, "largest_move_of_a_host_atom_angstrom": {"within 5 Å": 0.45, "beyond": 0.09}, "hirshfeld_spins": {"Ge66": 0.11, "Ge77": 0.11}, "hyperfine_couplings_MHz": [{"atom": "Ge77", "isotope": "Ge-73", "isotropic": -35.2, "principal_values": [-49.5, -28.2, -28.0]}, {"atom": "Ge66", "isotope": "Ge-73", "isotropic": -33.8, "principal_values": [-48.1, -26.7, -26.6]}, {"atom": "H241", "isotope": "H-1", "isotropic": -31.4, "principal_values": [-39.8, -39.5, -14.9]}, {"atom": "Ge81", "isotope": "Ge-73", "isotropic": 1.5, "principal_values": [1.3, 1.6, 1.7]}], "included_correction_for_periodic_images_eV": 0.0, "near_atoms_angstrom": {"H241": [0.0, 0.0, 0.0], "Ge77": [-0.42, 1.24, 1.01], "Ge66": [0.42, -1.24, -1.01], "Ge62": [-0.93, 2.8, -0.75], "Ge73": [0.93, -2.8, 0.75], "Ge56": [-1.57, -1.59, -2.28], "Ge87": [1.58, 1.59, 2.28], "Ge54": [2.22, -0.33, -2.28], "Ge81": [-2.22, 0.32, 2.28], "Ge74": [3.35, 2.12, 0.73], "Ge61": [-3.35, -2.12, -0.73], "Ge71": [-3.96, -0.29, 0.73], "Ge64": [3.96, 0.29, -0.73], "Ge57": [0.93, 3.33, -2.19], "Ge86": [-0.93, -3.33, 2.19], "Ge52": [-2.74, 2.11, -2.19], "Ge83": [2.75, -2.12, 2.19]}}}, {"charge": "−1", "formation_energy_eV": {"HSE06": 1.79, "HISS": 2.12, "r²SCAN": 1.58}, "in_HSE06": {"net_spin_moment_mu_B": 0, "atoms": [{"atom": "H241", "bonds_angstrom": {"Ge73": 1.692}, "iao_charge": -0.19}], "new_bonds_angstrom": {"Ge73–H241": 1.69}, "largest_move_of_a_host_atom_angstrom": {"within 5 Å": 0.52, "beyond": 0.1}, "included_correction_for_periodic_images_eV": 0.03, "near_atoms_angstrom": {"Ge66": [0.23, -0.84, -0.78], "Ge77": [-0.33, 0.93, 0.75], "Ge73": [1.3, -2.61, 0.42], "Ge62": [-0.92, 2.75, -0.73], "Ge54": [2.11, -0.28, -2.19], "Ge87": [1.53, 1.52, 2.19], "Ge81": [-2.12, 0.29, 2.23], "Ge56": [-1.57, -1.52, -2.21], "H241": [2.64, -2.17, -0.52], "Ge86": [-0.68, -3.27, 2.07], "Ge71": [-3.93, -0.3, 0.74], "Ge64": [3.95, 0.29, -0.72], "Ge74": [3.36, 2.12, 0.73], "Ge61": [-3.36, -2.15, -0.71], "Ge57": [0.91, 3.34, -2.2], "Ge52": [-2.74, 2.13, -2.19], "Ge83": [2.79, -2.11, 2.26]}}, "change of HSE06's formation energy in a cell of twice the area, eV": 0.01}], "charges_tried_and_not_held": {"r²SCAN": {"0": "an electron lay in the stack's own empty states, wholly or in part"}}, "agreement_of_the_functionals": {"values_of_U_of_one_sign": "1 of 1", "formation_energies_of_one_sign": "3 of 3"}, "run_times": ["r²SCAN relaxation in our DFT code, 6 runs (240 to 241 atoms): 79 to 635 s each on 16 vCPUs (AMD EPYC, Intel Xeon, Intel Xeon 6975P-C).", "search of the defect's forms with the learned potential PET-MAD, 2 runs (241 atoms): 225 to 266 s each on 16 vCPUs (AMD EPYC).", "r²SCAN single point with a search for lower states in our DFT code (240 atoms): 116 s on 32 vCPUs (AMD EPYC).", "r²SCAN rough single points on the proposed forms in our DFT code, 3 runs (241 atoms): 178 to 331 s each on 16 vCPUs (AMD EPYC, Intel Xeon).", "r²SCAN relaxation in our DFT code, 4 runs (241 atoms): 162 to 1,326 s each on 32 vCPUs (AMD EPYC, Intel Xeon).", "r²SCAN relaxation in our DFT code, 5 runs (241 atoms): 12 to 15 s each on one H100.", "relaxations with a learned potential, and not DFT, 4 runs (241 atoms): 5 to 8 s each on one shared H100.", "r²SCAN single point with a search for lower states in our DFT code, 2 runs (241 atoms): 14 s each on one H100.", "HSE06 relaxation in our DFT code (240 atoms): 18 s on one H200.", "HSE06 single point with a search for lower states in our DFT code (240 atoms): 51 s on one H200.", "HSE06 relaxation in our DFT code, 8 runs (241 to 481 atoms): 17 to 143 s each on one H100.", "HSE06 single point with a search for lower states in our DFT code, 4 runs (241 atoms): 52 to 67 s each on one H100.", "HISS single point with a search for lower states in our DFT code, 3 runs (241 atoms): 67 to 85 s each on one H100.", "HISS single point with a search for lower states in our DFT code (240 atoms): 83 s on one H200.", "TASK single point with a search for lower states in our DFT code, 3 runs (241 atoms): 14 to 19 s each on one H100.", "TASK single point with a search for lower states in our DFT code (240 atoms): 118 s on 32 vCPUs (AMD EPYC)."]}